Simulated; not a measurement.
{"film": "amorphous In–Ga–Zn oxide (In:Ga:Zn = 5:1:3)", "defect": "an oxygen vacancy", "method": "Plane-wave PAW DFT in VASP 6.6.1, with the potentials In_d, Ga_d_GW, Zn, O and H, at 450 eV, in a periodic amorphous cell of about 72 metal atoms, made self-consistent at the one k-point (¼, ¼, ¼). Each run begins with a rough one in PBEsol, which in a charged cell gives a BRMIX warning, as it starts from neutral atoms. Every run is a single point at a structure that r²SCAN relaxed in our DFT code, in a cell that a learned potential had quenched. A defect's structure is a minimum from a search about one site. It needn't be the lowest there, nor its charge the stable one. The cell has one defect for about 100 O, and a uniform background cancels any charge. Its O are matched to the perfect film's by the least movement, which also names any vacant site, and a distance from the defect is from the nearest of that site and its H. r²SCAN and LAK are meta-GGAs, and HSE06 is a screened hybrid. A shift is a core electron's binding energy, as XPS sees it, less its element's mean in the perfect cell. An initial-state shift has no hole, and is that of the depth of r²SCAN's 1s level, for the metals too. A shift with the hole comes from the cost in total energy of taking an electron from one atom's O 1s, In 3d, Ga 2p or Zn 2p shell and out of the cell, while the valence electrons relax, without spin, and the atoms and the other core electrons are held. That cost less the 1s level's depth is set against its mean over eight O, or two atoms of that metal, drawn at random from the perfect cell, and the difference is added to the initial-state shift. A defect's cell is aligned with the perfect one on the levels of the half of the atoms that lie furthest from the defect. The atoms described are any hydroxyl's O, the nearest metal to any H on metal and, where electrons are trapped, the nearby metal or pair of metals whose spheres gain most s electrons in r²SCAN. Beside an H, those must also match the metals that hold the electrons in our DFT code. If that leaves no O or no metal, the most changed one is added, which is that within 4 Å whose 1s level the defect moves most, up or down. In, Ga and Zn count as bonded to O within 2.65, 2.35 and 2.5 Å, and to H within 2.45, 2.2 and 2.25, and H to O within 1.3.", "film's_making": "The film is modelled by 6 cubic, periodic and stoichiometric cells of 168 atoms, with no surface and no hydrogen of their own. A learned potential cooled each from a melt, at 10 K/ps from 1,900 to 700 K, at no pressure. 2 more of this film's cells were dropped for beginning to crystallise. r²SCAN relaxed the cells to zero pressure, though a cube keeps a shear stress of about 1 GPa, and aged them: it put a vacancy (neutral, and +2) or a proton at each O, or a hydride beside each metal atom, relaxed, undid that and relaxed again, and kept any form that was over 0.04 eV lower with no O–O or metal–metal bond. A wider search can still find lower ones. A sputtered or ALD film isn't made so, and its structure may differ.", "known_errors": "An initial-state shift can have the wrong sign beside a defect: in our first 450 or so defects, r²SCAN's hole added 0.4 to 1.0 eV at a hydroxyl, and took 0.3 to 1.0 eV from a metal with trapped electrons, 0.2 ± 0.1 from a hydride's metal and 0.1 ± 0.2 from an O beside a vacancy. Beside a charged defect that was alone, with no free carriers, the shifts would be roughly 0.2 eV higher for each positive charge and lower for each negative one, which can be 100% of them, and that isn't added. The few drawn atoms leave the zero of the shifts with a hole unsure by about 0.04 eV, or 8% of a shift of 0.5 eV. In five defects' cells, a cutoff of 600 eV or four k-points moved r²SCAN's shifts by at most 0.01 eV, or 2% of their mean size. Between gases, such shifts were within about 5% of those of PySCF with all electrons, though each metal had only two or three gases. No larger cell was tried, and no second code has repeated a film.", "lab_check": "Against hydroxyls' measured O 1s shifts in eight crystalline hydroxides and oxyhydroxides, r²SCAN's were 14% (0.16 eV) off on average, mostly too small, which passes our bar of 25%. LAK's and HSE06's were 12% off. In amorphous InGaZnO₄, ZnGa₂O₄ and ZnAl₂O₄, seven separations of O 1s from a metal's line, less the same in that metal's own oxide, were 92% (0.23 eV) off in r²SCAN, which misses that bar, though the sources themselves scatter by 0.1 to 0.3 eV. The shifts of metal–metal bonds in GaSe and InSe had the right sign and were 33% too small, but are too few for a test. No shift at a vacancy or a hydride was checked.", "series": "XPS shifts: oxygen vacancies in amorphous In–Ga–Zn oxide (In:Ga:Zn = 5:1:3)", "cell": {"name": "cell 4, site 115", "atoms_with_no_defect": "In40 Ga8 Zn24 O96", "side_Å": 13.02, "film's_density_g/cm³": 6.31}, "charge": "+2", "metals_about_the_vacant_site_in_the_perfect_film": "In2Zn2", "atoms_within_4_Å_of_the_defect_or_described_below,_by_their_numbers_in_this_cell,_xyz_in_Å": "the vacant site: 0.00 0.00 0.00; In 17: 0.33 -2.29 -0.43; O 121: 1.24 -1.05 -1.88; O 163: -1.65 -1.86 0.18; Zn 67: 2.22 0.51 -1.02; Zn 52: 0.57 2.17 1.18; O 152: -1.50 0.62 -2.11; In 27: -2.64 -0.06 -0.44; O 99: 2.25 1.71 0.46; Zn 66: -0.61 2.36 -1.72; O 76: -0.80 2.97 0.13; O 111: 1.18 1.68 -2.31; O 90: -2.77 0.80 1.52; In 19: 0.19 0.07 -3.32; O 105: -1.16 -1.39 2.90; O 137: 2.33 -2.57 0.19; O 119: 0.48 1.93 3.06", "atoms": [{"line": "O 1s of atom 99", "is": "the most changed O within 4 Å", "neighbours_(and_how_many_O_each_metal_has)": "Ga at 1.87 Å (4 O), Zn at 1.88 Å (3 O), Zn at 1.91 Å (4 O)", "from_the_defect_Å": 2.86, "in_the_perfect_film": "Ga at 1.82 Å (4 O), Zn at 1.95 Å (5 O), Zn at 2.00 Å (4 O)", "moved_from_there_Å": 0.09, "initial-state_shift_in_r²SCAN_eV": 0.15, "of_which_the_change_from_the_perfect_film_eV": 0.77, "shift_with_the_hole_eV": {"r²SCAN": 0.38, "LAK": 0.39, "HSE06": 0.37}}, {"line": "Zn 2p of atom 52", "is": "the most changed metal within 4 Å", "neighbours": "O at 1.88, 1.90 and 1.90 Å; nearest metal Zn at 2.90 Å", "from_the_defect_Å": 2.54, "in_the_perfect_film": "O at 1.91, 1.94, 2.00 and 2.04 Å; nearest metal Zn at 2.82 Å", "moved_from_there_Å": 0.76, "initial-state_shift_in_r²SCAN_eV": 0.88, "of_which_the_change_from_the_perfect_film_eV": 1.28, "shift_with_the_hole_eV": {"r²SCAN": 0.83, "LAK": 0.81, "HSE06": 0.88}}], "other_atoms_within_4_Å": {"columns": "the atom (and its neighbours), its distance from the defect in Å, its initial-state shift in r²SCAN, and the change in that from the perfect film, in eV", "rows": ["In 17 (5 O) 2.36 0.54 0.44", "O 121 (In2Zn2) 2.49 0.68 0.73", "O 163 (In4) 2.50 0.29 0.48", "Zn 67 (4 O, was 5 O) 2.50 0.39 0.69", "O 152 (In3Zn) 2.66 0.05 0.42", "In 27 (5 O, was 6 O) 2.68 0.18 0.08", "Zn 66 (4 O) 2.98 0.15 0.37", "O 76 (InZn3) 3.08 0.79 0.65", "O 111 (InGaZn2) 3.09 0.50 0.33", "O 90 (In3Zn) 3.26 0.03 0.13", "In 19 (5 O) 3.33 -0.05 0.37", "O 105 (In3) 3.42 -0.42 0.11", "O 137 (In2Ga) 3.47 0.07 -0.10", "O 119 (InGaZn2) 3.65 0.62 0.12"]}, "initial-state_shifts_in_r²SCAN_of_the_cell's_95_O": {"mean_change_from_the_perfect_film_of_the_10_within_4_Å_eV": 0.36, "greatest_eV": {"here": 0.92, "at_the_same_sites_in_the_perfect_film": 0.92}, "number_over_+0.8_eV": {"here": 1, "at_the_same_sites_in_the_perfect_film": 1}}, "rough_addition_to_the_shifts_beside_the_defect_if_it_were_alone,_with_no_background_or_free_carriers,_as_a_point_charge_in_the_film's_calculated_static_permittivity_eV": 0.36, "mean_seconds_for_one_hole_on_16_vCPUs,_with_the_last_two_starting_from_r²SCAN's_orbitals": {"the start in PBEsol": 239, "r²SCAN": 413, "LAK": 600, "HSE06": 2422}, "run_times": ["r²SCAN ground state, with core levels and field gradients, in VASP, 2 runs (167 to 168 atoms): 620 to 646 s each on 16 vCPUs (AMD EPYC).", "single points with a core hole in r²SCAN, then LAK, then HSE06, in VASP, 2 runs (167 atoms): 3,668 to 3,682 s each on 16 vCPUs (AMD EPYC).", "LAK ground state, with core levels and field gradients, in VASP (167 atoms): 816 s on 16 vCPUs (AMD EPYC).", "HSE06 ground state, with core levels and field gradients, in VASP (167 atoms): 2,963 s on 16 vCPUs (AMD EPYC)."]}